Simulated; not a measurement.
{"formula": "UAuSi", "space_group": "P-6m2", "property": "orbital make-up of the electronic states", "method": {"name": "r²SCAN, with Löwdin's projections of the states", "program": "our DFT code", "known_error": "In our tests on 61 crystals, our DFT code and VASP agreed within 0.05 eV on a centre and 1 point on a share nine times in ten, but another choice of orbitals often changes a share by 10 to 60% of itself, and typically moves a centre by 0.1 eV, or by 0.3 for an early metal's d and 0.7 for a metal's p."}, "notes": ["Our DFT code projects the states on free atoms' orbitals, made orthogonal by Löwdin's method, and our own script averages over energy, so counts and shares are approximate.", "A shell's centre is the mean energy of the middle 80% of its filled states, over all its element's atoms, and its marks are the means around their 10% and 90% points. Its count includes its share of the bonds, so a formally empty shell has one too.", "Energies are from the Fermi level, and states are counted down to −12 eV, or −17 for U 6d and Si 3p. A shell may have gaps between its marks, so its centre is a mean and needn't be a level. Weight in a distant band can pull a mark far out, and the centre too.", "In reality the 5f states of U are much changed by spin–orbit coupling and by correlation, which are left out, so their figures are only a rough guide.", "Densities of states are of both spins, and are converged to about 5%, except beside narrow peaks and in dips. Those at the Fermi level are averaged over about 0.1 eV, so beside a steep edge they take in its tail.", "The rest of the states lies in shells that aren't named, such as most elements' outer s, or in no orbital, as between the atoms. Most metals' empty p shells aren't projected on, so their neighbours' counts and shares take in part of that weight.", "The d shell of U is wide enough to take in part of the neighbours' states, so its weight in the filled states and at the Fermi level can be too high.", "These states are calculated without spin–orbit coupling, which would split Au 5d.", "The remaining notes are on the crystal's structure and ground state.", "A partly filled 5f shell has several states in r²SCAN, and a calculation can end in one that is up to 0.1 eV per atom above the lowest, with another gap and another ranking of the magnetic orders. In our tests, r²SCAN's volumes for metals with moments on uranium ran from 4% too small to 7% too large.", "DFT can miss strong correlation in the 5f bands of uranium, so the real states at the Fermi level may be quite different.", "r²SCAN can give a metal moments that are too large, or that the real one lacks, and can choose the wrong order."], "caution": "The crystal's structure or ground state is in some doubt; see the notes after the results.", "values": {"filled_shells": {"U 6d": {"electrons_per_atom": 2.6, "centre_eV": -2.96, "lower_mark_eV": -7.9, "upper_mark_eV": -0.3}, "U 5f": {"electrons_per_atom": 3.0, "centre_eV": -0.65, "lower_mark_eV": -2.1, "upper_mark_eV": -0.2}, "Au 5d": {"electrons_per_atom": 9.4, "centre_eV": -5.77, "lower_mark_eV": -6.9, "upper_mark_eV": -4.2}, "Si 3p": {"electrons_per_atom": 3.0, "centre_eV": -2.99, "lower_mark_eV": -6.6, "upper_mark_eV": -0.8}}, "states_at_the_fermi_level_per_eV_per_atom": 0.75, "mean_states_per_eV_per_atom_in_ranges_from_the_fermi_level": {"−1.5 to 0 eV": 1.09, "−0.3 to 0 eV": 1.02, "0 to 0.3 eV": 0.71, "0 to 1.5 eV": 1.11}, "shares_at_the_fermi_level_percent": {"U 5f": 45, "U 6d": 34, "Si 3p": 10, "Au 5d": 4, "the rest": 7}, "states_at_the_fermi_level_per_eV_per_atom_of_its_element": {"U 6d": 0.76, "U 5f": 1.0, "Au 5d": 0.097, "Si 3p": 0.23}}, "structure": {"cell": {"a": 4.31, "c": 3.97}, "sites": [["U", "1a", 0, 0, 0], ["Au", "1d", "1/3", "2/3", 0.5], ["Si", "1f", "2/3", "1/3", 0.5]], "relaxed_in": "r²SCAN", "starting_structure": "a measured one from the Crystallography Open Database"}, "ground_state": {"method": "r²SCAN", "program": "our DFT code", "energy_above_hull_meV_per_atom": 0, "magnetic_order": "antiferromagnetic"}, "notes_on_the_results": {"notes": ["Within 1.5 eV of the Fermi level the density of states, per eV and atom and averaged over about 0.1 eV, is highest (2.11) at +1.05 eV. Within 1.5 eV of the Fermi level it is lowest (0.59) at +0.65 eV.", "The remaining notes are on the crystal's structure and ground state.", "Its volume ends 5% larger than in the measured structure from which it began, which is beyond the usual error.", "The ground state's moments on uranium are the spins alone, without the orbital moments that spin–orbit coupling brings. The real moments on uranium, and their order, may be quite different, and in many such metals they vanish.", "In its magnetic order, a distortion strains the crystal by up to 0.7% and shifts atoms by up to 0.03 Å, which is averaged out in the structure that is given."]}, "run_times": {"this_property": ["Our DFT code, r²SCAN single point with density of states (12 atoms, 180 k-points, 1,224-point k-mesh for the density of states, spin-polarised): 1.9 min on 16 vCPUs (AMD EPYC)."]}}